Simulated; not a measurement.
{"formula": "Nb2Co2InSb", "space_group": "I-42d", "property": "Raman spectrum", "method": {"name": "harmonic modes at Γ, from force constants, Born charges and Raman tensors by perturbation theory in r²SCAN, with Placzek's formula for a powder's areas at 532 nm and 300 K, off resonance", "program": "The DFT code, with our own scripts for the modes, their symmetries and their areas", "known_error": "In our tests on 40 insulators, half of 110 measured Raman lines were met within 1.4%, and nine in ten within 7%; the line of largest area was the one that is measured strongest in 8 of 10 crystals (whose spectra we took from memory), and no efficiency was set against a measured one."}, "notes": ["Strongest means of largest area. Widths aren't calculated, and a narrow line may stand taller.", "Only a few kinds of bond are examined in naming a mode's motion, so it may also stretch others.", "The values leave out spin–orbit coupling.", "The remaining notes are on the crystal's structure and ground state.", "In an intermetallic compound, boride, carbide or silicide of a transition metal, the gap in r²SCAN can be too wide as well as too narrow."], "caution": "Some of these results are doubtful; see the notes after them.", "structure": {"cell": {"a": 5.924, "c": 11.856}, "sites": [["Nb", "8c", 0, 0, 0.2473], ["Co", "8d", 0.2622, 0.25, 0.125], ["In", "4a", 0, 0, 0], ["Sb", "4b", 0, 0, 0.5]], "relaxed_in": "r²SCAN", "starting_structure": "a calculated one from the Open Quantum Materials Database"}, "values": {"lines_allowed_by_symmetry": 20, "strongest_line_cm-1": 207, "strongest_line_percent_of_area": 37, "strongest_line_efficiency_1e-9_per_cm_per_sr": 7500, "total_efficiency_1e-9_per_cm_per_sr": 21000, "lines": [{"frequency_cm-1": 94, "symmetry": "E", "area_percent_of_strongest": 1, "kinetic_energy_and_motion": "Sb 38%, Nb 32%, In 19%"}, {"frequency_cm-1": 97, "symmetry": "E", "area_percent_of_strongest": "<1", "kinetic_energy_and_motion": "In 57%, Nb 30%"}, {"frequency_cm-1": 104, "symmetry": "B1", "area_percent_of_strongest": "<1", "kinetic_energy_and_motion": "Nb 40%, In 36%, Sb 24%"}, {"frequency_cm-1": 112, "symmetry": "E", "area_percent_of_strongest": "<1", "kinetic_energy_and_motion": "Sb 45%, Nb 36%, In 18%"}, {"frequency_cm-1": 152, "symmetry": "B2", "area_percent_of_strongest": "<1", "kinetic_energy_and_motion": "Sb 45%, In 41%"}, {"frequency_cm-1": 155, "symmetry": "B1", "area_percent_of_strongest": 2, "kinetic_energy_and_motion": "Sb 48%, In 39%"}, {"frequency_cm-1": 189, "symmetry": "A1", "area_percent_of_strongest": 36, "kinetic_energy_and_motion": "Nb 91%"}, {"frequency_cm-1": 199, "symmetry": "E", "area_percent_of_strongest": "<1", "kinetic_energy_and_motion": "Co 47%, Nb 47%"}, {"frequency_cm-1": 207, "symmetry": "E", "area_percent_of_strongest": 100, "kinetic_energy_and_motion": "Nb 52%, In 31%, Sb 16%"}, {"frequency_cm-1": 208, "symmetry": "B2", "area_percent_of_strongest": 44, "kinetic_energy_and_motion": "Nb 52%, In 31%, Sb 16%"}, {"frequency_cm-1": 213, "symmetry": "E", "area_percent_of_strongest": "<1", "kinetic_energy_and_motion": "Nb 54%, Co 41%"}, {"frequency_cm-1": 236, "symmetry": "E", "area_percent_of_strongest": 4, "kinetic_energy_and_motion": "Nb 38%, In 30%, Co 29%"}, {"frequency_cm-1": 241, "symmetry": "A1", "area_percent_of_strongest": 1, "kinetic_energy_and_motion": "Co 91%"}, {"frequency_cm-1": 245, "symmetry": "B1", "area_percent_of_strongest": "<1", "kinetic_energy_and_motion": "Nb 59%, In 21%, Sb 19%"}, {"frequency_cm-1": 247, "symmetry": "E", "area_percent_of_strongest": 23, "kinetic_energy_and_motion": "Co 46%, Nb 28%"}, {"frequency_cm-1": 253, "symmetry": "E", "area_percent_of_strongest": 10, "kinetic_energy_and_motion": "Co 41%, Sb 29%, Nb 23%; stretches Co–Sb"}, {"frequency_cm-1": 254, "symmetry": "B2", "area_percent_of_strongest": 15, "kinetic_energy_and_motion": "Co 78%; stretches Co–Sb"}, {"frequency_cm-1": 260, "symmetry": "E", "area_percent_of_strongest": 28, "kinetic_energy_and_motion": "Co 51%, Nb 26%, Sb 23%; stretches Co–Sb"}, {"frequency_cm-1": 271, "symmetry": "B1", "area_percent_of_strongest": 4, "kinetic_energy_and_motion": "Co 87%; stretches Co–Sb"}, {"frequency_cm-1": 271, "symmetry": "B2", "area_percent_of_strongest": 5, "kinetic_energy_and_motion": "Co 87%; stretches Co–Sb"}], "optical_modes_by_where_symmetry_allows_them": {"Raman": "2A1 + 4B1", "Raman and infrared": "4B2 + 10E", "neither Raman nor infrared": "3A2"}, "mean_electronic_permittivity": 22.73}, "ground_state": {"method": "r²SCAN", "program": "dft", "energy_above_hull_meV_per_atom": 0, "magnetic_order": "none"}, "notes_on_the_results": {"notes": ["A spectrum might not resolve the strongest and the line at 207.6 cm⁻¹. As one line, they would have an efficiency of 10801 × 10⁻⁹ per cm and steradian, but only vibrations that symmetry makes equal count as one line here.", "With a least direct gap of only 0.82 eV in r²SCAN, the Raman strengths are rough, and in our test a gap of 1.2 eV gave ZnO the wrong strongest line. They grow fast as a gap narrows, so any error in the gap shows in them, and a laser of 2.33 eV that is near the real gap, or above it, gives other strengths, by resonance.", "Polar modes are given at their transverse frequencies, with only the Raman area that is scattered within about 15 cm⁻¹ of those. Their longitudinal and oblique waves scatter at other frequencies, up to 313 cm⁻¹, and are left out of the lines, the total and the shares.", "A separate calculation of its harmonic spectrum, by frozen waves, found no imaginary mode at its own wavevectors."]}, "run_times": {"this_property": ["r²SCAN DFPT Γ-point phonons, permittivity and Born charges with their ground state (12 atoms, 147 k-points, further k-points of its own for the field's response): 68 s on 16 vCPUs (AMD EPYC).", "r²SCAN DFPT Raman tensors and χ⁽²⁾ with their ground state (12 atoms, 4×4×4 k-mesh, 7×7×7 k-mesh for the density and further k-points of its own for the field's response): 5.1 min on 16 vCPUs (Intel Xeon).", "Together these used 99 vCPU-minutes."]}}